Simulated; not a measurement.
{"formula": "Ba11Os4O24", "space_group": "I4_1/a", "property": "effective masses", "method": {"name": "r²SCAN without spin–orbit coupling or phonons, as the bare bands' conductivity masses, averaged over each edge's carriers at 300 K", "program": "The DFT code and BoltzTraP2 26.3.1"}, "notes": ["A carrier's mass is the harmonic mean over directions.", "The distance to the next band is the least at one k-point, among the states within 0.1 eV of the edge.", "The masses are averaged over magnetic domains.", "Spin–orbit coupling on its heavy atoms can change the masses markedly.", "The moments are held in their order, which a real crystal may have lost at 300 K. Another order, even of nearly the same energy, can halve or double a heavy mass.", "Coordinates of k are in the reciprocal axes of the conventional cell.", "The remaining notes are on the crystal's structure and ground state.", "The magnetic orders were compared without spin–orbit coupling, which is strong on Os, and can change which is lowest.", "r²SCAN can choose the wrong magnetic order, or give one to a crystal that really has none."], "caution": "Some of these results are doubtful; see the notes after them.", "structure": {"origin_choice": 2, "cell": {"a": 12.273, "c": 16.675}, "sites": [["Ba", "4a", 0, 0.25, 0.125], ["Ba", "8e", 0, 0.25, 0.3599], ["Ba", "16f", 0.0264, 0.0398, 0.7208], ["Ba", "16f", 0.2081, 0.0123, 0.1356], ["Os", "8c", 0, 0, 0], ["Os", "8d", 0, 0, 0.5], ["O", "16f", 0.0117, 0.489, 0.1137], ["O", "16f", 0.0696, 0.4244, 0.5812], ["O", "16f", 0.0972, 0.1179, 0.4801], ["O", "16f", 0.0973, 0.4363, 0.4238], ["O", "16f", 0.1143, 0.3844, 0.9886], ["O", "16f", 0.111, 0.1087, 0.0024]], "relaxed_in": "r²SCAN", "starting_structure": "a calculated one from the Materials Project"}, "values": {"electron_mass_mₑ": 14, "electron_masses_by_direction_mₑ": {"in the ab plane": 15, "along c": 11}, "electron_density_of_states_mass_mₑ": 6.6, "effective_density_of_conduction_states_at_300_K_per_cm3": 4.2e+20, "conduction_bottom_at": "Γ", "distance_to_the_next_conduction_band_of_its_spin_eV": 0.0, "hole_mass_mₑ": 20, "hole_masses_by_direction_mₑ": {"in the ab plane": 23, "along c": 16}, "hole_density_of_states_mass_mₑ": 13, "effective_density_of_valence_states_at_300_K_per_cm3": 1.2e+21, "valence_top_at": "zone-boundary point k = (0.5, 0.5, 0)", "distance_to_the_next_valence_band_of_its_spin_eV": 0.0}, "ground_state": {"method": "r²SCAN", "program": "dft", "energy_above_hull_meV_per_atom": 0, "magnetic_order": "antiferromagnetic", "kind_of_order_is_decided_in_this_method": false}, "notes_on_the_results": {"notes": ["The gap of these bands, 0.25 eV, is well under HSE06's, 1.33, but HSE06 can overstate the gaps of such compounds, so either may be the nearer.", "The real crystal may be a metal, without these band edges.", "The remaining notes are on the crystal's structure and ground state.", "The magnetic order is undecided, since the lowest states are too close to rank with confidence.", "The gap depends on the order: in r²SCAN and on the same k-points, another state, with a net moment of 1.0 μB per formula unit, has a gap that is 0.05 eV narrower.", "The ground state's band edges weren't searched for again with spin–orbit coupling, so its gap with that may be too wide.", "Without a U, the gap in r²SCAN of a compound with moments on an open d shell can be several times too narrow."], "on_the_method": {"known_error": "We have no test on magnets or on bands as narrow as its electrons' and holes', whose masses depend strongly on the functional, and whose real carriers often hop as small polarons."}}, "run_times": {"this_property": ["r²SCAN single point with band energies, 8 runs (78 atoms, 3×3×3 k-mesh, spin-polarised): from 1.8 min (bands at 36 k-points) to 7.7 min (bands at 160 k-points) on 16 vCPUs (AMD EPYC), summing to 41 min.", "BoltzTraP2, band interpolation and Boltzmann transport (78 atoms, 32 bands, 300 irreducible k-points): 9 s on 4 vCPUs (Intel Xeon).", "Together these used 11 vCPU-hours."]}}